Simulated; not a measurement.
{"formula": "CdSnAsP", "space_group": "I2_12_12_1", "property": "point defect", "of": {"defect": "interstitial H"}, "method": {"name": "r²SCAN+rVV10 supercell at one k-point, searched from several starting structures in PBEsol, corrected for its size, and set against HSE06's band edges", "program": "VASP 6.6.1, with our DFT code for the band edges and the permittivity, and pydefect 0.10.1 for the correction", "known_error": "Hydrogen's levels were 0.07 eV from measured ones on average in eight semiconductors; formation energies were 0.5 eV off for Schottky and Frenkel pairs, nearly all in halides, and a like calculation of neutral oxygen vacancies was 0.8 eV off."}, "notes": ["Charges from +1 to −1 were calculated, in a supercell of 48 atoms whose images lie 11.2 Å apart. There, at one mean-value k-point, away from Γ, VASP relaxed eleven defect structures with PBEsol, and then, with r²SCAN+rVV10, the best at each charge that the defect held. A relaxation stops, often at its first step in the second functional, once it is predicted to gain under 4 meV more in the first or 8 meV in the second, and that gain is counted. One that runs out of steps may have up to 50 meV left. The size correction (after Kumagai and Oba) uses a static permittivity of 13.5 to 14.3 by axis, from our DFT code's perturbation theory with r²SCAN. That functional gives this crystal a direct gap of only 0.42 eV, so the permittivity is a rough one, from a coarse k-mesh that avoids the points of high symmetry.", "H₂ is taken as no richer than at 1000 K and 1 bar, and all else is at 0 K.", "Only its likeliest places were calculated, so a lower one may have been missed. Only the nearest neighbours are listed, so longer bonds may be left out."], "caution": "Some of these results are doubtful; see the notes after them.", "structure": {"cell": {"a": 5.967, "b": 6.04, "c": 11.78}, "sites": [["Cd", "4c", 0, 0.25, 0.1157], ["Sn", "4c", 0, 0.25, 0.6237], ["As", "4a", 0.2479, 0, 0.25], ["P", "4b", 0.25, 0.5122, 0]], "relaxed_in": "r²SCAN+rVV10", "starting_structure": "a calculated one, made by putting other elements into a structure from the Materials Project or the Crystallography Open Database and relaxing it with the learned potential PET-OMat"}, "values": {"host_band_gap_eV": 0.75, "stable_charges": [1, 0], "transition_levels": [{"charges": "+1/0", "above_valence_band_eV": 0.74, "below_conduction_band_eV": 0.01, "kind": "shallow donor"}], "formation_energy_with_fermi_level_at_valence_band_top_eV": {"+1": 0.7, "0": 1.44, "-1": 2.77}, "formation_energy_with_fermi_level_in_mid_gap_eV": 1.07, "growth_for_these_energies": {"favours_the_defect": "most", "chemical_potentials_from_elements_at_0_K_eV": {"H": -0.71}, "in_equilibrium_with": ["H₂ gas at 1000 K and 1 bar"]}}, "ground_state": {"method": "r²SCAN+rVV10", "program": "our DFT code", "energy_above_hull_meV_per_atom": 4, "magnetic_order": "none"}, "notes_on_the_results": {"notes": ["Aligned by the mean electrostatic potential, HSE06's valence-band top lies 0.19 eV below r²SCAN+rVV10's, and its conduction-band bottom 0.17 eV above r²SCAN+rVV10's, whose gap is 0.39 eV with the supercell's settings. These values leave out spin–orbit coupling, which narrows the ground state's gap by 0.04 eV. Unless it is said below, a deep level stays put while those edges move, so its depth changes by that edge's shift.", "The level (+1/0) is shallow: no deeper state of its electron was found by a search that began in PBEsol, and a hydrogen-like model with a calculated band mass of 0.068 free-electron masses binds it by under 0.01 eV. No negative state was found to be stable in the gap (though the crossing (+1/−1) lies only 0.29 eV inside the conduction band).", "At a charge of +1, it has 1 P at 1.43 Å.", "At a charge of −1 it or the atoms near it can rearrange, but the best such structure that was found misses being stable by 0.59 eV where it comes nearest: it has 1 Sn at 1.81 Å.", "Another form of this crystal is 2 meV per atom lower, so this one may be unstable to a distortion that this supercell can't hold.", "The remaining notes are on the crystal's structure and ground state.", "In r²SCAN+rVV10, a gap as narrow as this crystal's is often half the real one, or less."]}, "run_times": {"this_property": ["Our DFT code, r²SCAN single point, 2 runs (8 atoms): 11 s (48 k-points) and 15 s (200 k-points) on 4 vCPUs (AMD EPYC).", "Our DFT code, r²SCAN single point with band energies (8 atoms, 135 k-points, bands at 115 k-points): 12 s on 16 vCPUs (AMD EPYC).", "Our DFT code, r²SCAN single point with band energies, 2 runs (8 atoms, bands at 4 k-points): 9 s (5×5×5 k-mesh) and 16 s (135 k-points) on 4 vCPUs (AMD EPYC).", "Our DFT code, HSE06 single point (8 atoms, 75 k-points): 52 s on 16 vCPUs (AMD EPYC).", "Our DFT code, r²SCAN DFPT permittivity and Born charges with their ground state (8 atoms, 48 k-points): 4.8 min on 4 vCPUs (AMD EPYC).", "Our DFT code, r²SCAN DFPT Γ-point phonons with their ground state (8 atoms, 48 k-points): 12 min on 16 vCPUs (AMD EPYC).", "pydefect, finite-size charge corrections, 11 runs: 2 to 3 s each on 4 vCPUs (AMD EPYC), summing to 23 s.", "Its runs, timed or not, include those on the perfect crystal, and any on an element, but not those behind its hull of competing phases."]}}